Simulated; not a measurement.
{"formula": "NaLi2UCl6", "space_group": "R3", "property": "orbital make-up of the electronic states", "method": {"name": "r²SCAN+U (U = 1 eV on uranium), with Löwdin's projections of the states", "program": "dft", "known_error": "We haven't tested it with a U on an f shell, and without a U another choice of orbitals often changes a share by 10 to 60% of itself, and typically moves a centre by 0.1 eV, or by 0.3 for an early metal's d and 0.7 for a metal's p."}, "notes": ["The DFT code projects the states on free atoms' orbitals, made orthogonal by Löwdin's method, and our own script averages over energy, so counts and shares are approximate.", "A shell's centre is the mean energy of the middle 80% of its filled states, over all its element's atoms, and its marks are the means around their 10% and 90% points. Its count includes its share of the bonds, so a formally empty shell has one too.", "Energies are from the valence-band top, and states are counted down to −12 eV, or −17 for U 6d and Cl 3p. A shell may have gaps between its marks, so its centre is a mean and needn't be a level. Weight in a distant band can pull a mark far out, and the centre too.", "The U lowers the filled states of the shell that it acts on and raises the empty ones, so these figures depend on its size.", "In reality the 5f states of U are much changed by spin–orbit coupling and by correlation, which are left out, so their figures are only a rough guide.", "The shares of the highest filled and the lowest empty state are means over any states that are degenerate with them. Those within 0.3 eV can differ, since a flatter band nearby can outweigh that state.", "The rest of the states lies in shells that aren't named, such as most elements' outer s, or in no orbital, as between the atoms. Most metals' empty p shells aren't projected on, so their neighbours' counts and shares take in part of that weight.", "The d shell of U is wide enough to take in part of the neighbours' states, so its weight in the filled states can be too high.", "The remaining notes are on the crystal's structure and ground state.", "The ground state's moments on uranium are the spins alone, without the orbital moments that spin–orbit coupling brings. The real moments on uranium, and their order, may be quite different, or they may vanish.", "In our tests on UO₂, CeO₂ and CeF₃, the gap in r²SCAN+U was about 1 to 3 eV too narrow (against the measured gaps in Chen and Kaltsoyannis, J. Phys. Chem. C 126, 11426, 2022; Lukens et al., Chemical Science, 2023; and Itoh et al., Journal of Luminescence, 2009).", "With spin–orbit coupling a gap in r²SCAN+U is usually too narrow, so it needn't be nearer the real one than the gap without.", "r²SCAN+U can choose the wrong magnetic order, or give one to a crystal that really has none."], "caution": "The crystal's structure or ground state is in some doubt; see the notes after the results.", "values": {"filled_shells": {"U 6d": {"electrons_per_atom": 1.6, "centre_eV": null, "lower_mark_eV": null, "upper_mark_eV": -3.9}, "U 5f": {"electrons_per_atom": 3.2, "centre_eV": -0.07, "lower_mark_eV": -2.1, "upper_mark_eV": 0.0}, "Cl 3p": {"electrons_per_atom": 5.6, "centre_eV": -4.07, "lower_mark_eV": -5.1, "upper_mark_eV": -3.3}}, "shares_within_0.3_eV_of_the_valence_band_top_percent": {"U 5f": 96, "Cl 3p": 3, "the rest": 1}, "shares_within_0.3_eV_of_the_conduction_band_bottom_percent": {"U 5f": 77, "U 6d": 14, "Cl 3p": 4, "the rest": 5}, "shares_of_the_highest_filled_state_percent": {"U 5f": 95, "Cl 3p": 4}, "shares_of_the_lowest_empty_state_percent": {"U 5f": 83, "Cl 3p": 3, "U 6d": 1, "the rest": 12}, "other_spins_edge_below_the_valence_band_top_eV": 3.12, "other_spins_edge_above_the_conduction_band_bottom_eV": 0.59, "top_and_bottom_have_opposite_spins": false}, "structure": {"cell": {"a": 6.747, "c": 18.225}, "sites": [["Na", "3a", 0, 0, 0], ["Li", "3a", 0, 0, 0.2044], ["Li", "3a", 0, 0, 0.7067], ["U", "3a", 0, 0, 0.5043], ["Cl", "9b", 0.0432, 0.3422, 0.7731], ["Cl", "9b", 0.047, 0.7052, 0.2729]], "relaxed_in": "r²SCAN+U (U = 1 eV on uranium)", "starting_structure": "a calculated one from the Alexandria database"}, "ground_state": {"method": "r²SCAN+U", "program": "dft", "energy_above_hull_meV_per_atom": 44, "magnetic_order": "ferromagnetic", "kind_of_order_is_decided_in_this_method": false}, "notes_on_the_results": {"notes": ["Part of U 6d lies far down, among the s bands, which pull its lower mark down to −16.2 eV, and can pull its centre too, which comes out at −6.71 eV, so neither is given as a value.", "The remaining notes are on the crystal's structure and ground state.", "The magnetic order is undecided, since the lowest states are too close to rank with confidence.", "The electrons with a U may settle in several states, and this is the lowest that a search found in this cell."]}, "run_times": {"this_property": ["r²SCAN+U single point with density of states (10 atoms, 5×5×5 k-mesh, 10×10×10 k-mesh for the density of states, spin-polarised): 75 s on 16 vCPUs (Intel Xeon)."]}}